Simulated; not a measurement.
{"formula": "CeHf7O16", "space_group": "P1", "property": "a calculation that gave no result", "of": {"calculation": "a vacancy", "settings": {"element": "O"}}, "method": {"name": "a vacancy, for the crystal as relaxed in r²SCAN", "program": "dft"}, "notes": ["The remaining notes are on the crystal's structure and ground state.", "The gap in r²SCAN is typically 20 to 30% too narrow, by our tests.", "With spin–orbit coupling a gap in r²SCAN is usually too narrow, so it needn't be nearer the real one than the gap without."], "caution": "The crystal's structure or ground state is in some doubt; see the notes after the results.", "structure": {"cell": {"a": 7.175, "b": 7.263, "c": 7.323, "alpha": 60.39, "beta": 60.82, "gamma": 89.68}, "sites": [["Ce", "1a", 0.0023, 0.0022, -0.0019], ["Hf", "1a", 0.0262, 0.5426, 0.9484], ["Hf", "1a", 0.0468, 0.026, 0.4463], ["Hf", "1a", 0.4942, 0.0048, 0.5104], ["Hf", "1a", 0.5095, 0.4938, 0.0093], ["Hf", "1a", 0.522, 0.0413, 0.9453], ["Hf", "1a", 0.5367, 0.5188, 0.4494], ["Hf", "1a", 0.9918, 0.5157, 0.5098], ["O", "1a", 0.0025, 0.3403, 0.8346], ["O", "1a", 0.1247, 0.8931, 0.7357], ["O", "1a", 0.1734, 0.8742, 0.2228], ["O", "1a", 0.1776, 0.3576, 0.1166], ["O", "1a", 0.3072, 0.4824, 0.3537], ["O", "1a", 0.3712, 0.6757, 0.6178], ["O", "1a", 0.4018, 0.1703, 0.697], ["O", "1a", 0.4065, 0.116, 0.2439], ["O", "1a", 0.4896, 0.8112, 0.8515], ["O", "1a", 0.6162, 0.3974, 0.7494], ["O", "1a", 0.6561, 0.8439, 0.1289], ["O", "1a", 0.6726, 0.3887, 0.2016], ["O", "1a", 0.8153, 0.0088, 0.3499], ["O", "1a", 0.8731, 0.1701, 0.6353], ["O", "1a", 0.8761, 0.6771, 0.7083], ["O", "1a", 0.8963, 0.6036, 0.2544]], "relaxed_in": "r²SCAN", "starting_structure": "an ordered model of a disordered alloy, made by putting other elements into a structure from the Materials Project or the Crystallography Open Database and relaxing it with the learned potential PET-OMat"}, "ground_state": {"method": "r²SCAN", "program": "dft", "energy_above_hull_meV_per_atom": 44, "magnetic_order": "none"}, "notes_on_the_results": {"notes": ["It was stopped before it finished.", "The remaining notes are on the crystal's structure and ground state.", "The ground state's band edges weren't searched for again with spin–orbit coupling, so its gap with that may be too wide."]}, "run_times": {"this_calculation": ["The learned potential PET-OMat, relaxations of a supercell with a vacancy (95 atoms, 16 defect positions): 5.0 min on 16 vCPUs (AMD EPYC).", "r²SCAN relaxation in a fixed cell, 24 runs (95 atoms, 8 k-points): from 12 min (5 steps) to 43 min (spin-polarised, 3 steps) on 16 vCPUs (AMD EPYC), summing to 9.5 h.", "r²SCAN relaxation in a fixed cell, 4 runs (95 atoms, 8 k-points): from 53 min (5 steps) to 4.5 h (18 steps) on 32 vCPUs, summing to 9.3 h.", "r²SCAN single point, 6 runs: from 41 s (24 atoms, 108 k-points) to 34 min (95 atoms, 8 k-points, spin-polarised) on 16 vCPUs (AMD EPYC), summing to 1.9 h.", "r²SCAN single point (24 atoms, 32 k-points): 45 s on 4 vCPUs (AMD EPYC).", "r²SCAN single point, 18 runs (95 atoms, 8 k-points, spin-polarised): 15 min to 1.9 h each on 32 vCPUs, summing to 18 h.", "r²SCAN relaxation in a fixed cell, with its SCF unconverged, 4 runs (95 atoms, 8 k-points): from 26 min to 34 min (both of those: spin-polarised) on 16 vCPUs (AMD EPYC), summing to 2.0 h.", "r²SCAN single point, with its SCF unconverged, 16 runs (95 atoms, 8 k-points, spin-polarised): 22 to 32 min each on 16 vCPUs (AMD EPYC), summing to 7.0 h.", "Together these used 1213 vCPU-hours."]}}